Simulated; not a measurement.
{"material": "amorphous Hf₅₅Nb₄₅ oxide", "family": "amorphous high-κ oxides", "design": {"base": "Hf", "second": "Nb", "second_percent": 45, "third": null, "third_percent": 0, "fourth": null, "fourth_percent": 0, "nitrogen": 0}, "nominal_atomic_percent": {"Hf": 17.05, "Nb": 13.95, "O": 68.99}, "method": "One cell of this glass, which learned potentials quenched from the melt and DFT then relaxed. One cell's values scatter about the glass's. Springs kept the hot anions from pairing. So fast a quench leaves more disorder than a real glass has, and the composition may really crystallise or unmix. VASP then calculated the cells in r²SCAN+rVV10 at one k-point, without spin. A cell counts as relaxed if no force is over 0.15 eV/Å. A learned potential proposes how the ions follow a strain or a field, and directions in which it slides are pinned. That can leave one cell's modulus a fifth too high. The moduli are Voigt's averages, an upper bound. Neighbours are counted within 1.32 times the cation's usual distance to its three nearest anions, and their means are over the cations. The mean bond length averages each kind of bond's median. The formation energy is from the elements' crystals and molecules, whose runs had their own cutoff and k-meshes, with no correction. The electrons' responses are plain r²SCAN's. The spectrum is of independent electrons on a finer mesh, with the empty bands raised by HSE06's shift. Tauc's line is fitted where α is 30,000 to 200,000 per cm, and no gap is given where it ends well below the cells' lowest transitions. The index is at 633 nm, from ε∞ in a finite field, with that spectrum's dispersion.", "check_against_measurements": {"summary": "Against measurements on dense films and bulk glasses of oxides and oxynitrides, this method's mean error, and its root-mean-square error in a change, were: density 1% low and 5% (45 cases); Young's modulus 18% low and 21% (29 cases); index 1% high and 3% (34 cases); dielectric constant κ 3% low and 37% (76 cases); Tauc gap 13% low and 23% (31 cases, and 1 with no value). Over amorphous materials of all sorts, they were 1% high and 2% for 50 bond lengths, and 1% high and 13% for 53 coordination numbers. No formation energy or thermal conductivity was compared.", "properties": {"density": {"bar": "met", "least_change_taken_as_resolved": "12%"}, "Young's modulus": {"bar": "missed, with an error in a change of 21% (23% among films), against a bar of 11% and 64% for predicting no change", "least_change_taken_as_resolved": "26%"}, "refractive index": {"bar": "missed, with an error in a change of 4.1% among films, against a bar of 3.5% and 19% for predicting no change", "least_change_taken_as_resolved": "7%"}, "dielectric constant κ": {"bar": "missed, with an error in a change of 37% (45% among films), against a bar of 15% and 90% for predicting no change", "least_change_taken_as_resolved": "57%"}, "Tauc gap": {"bar": "missed, with an error in a change of 23%, against a bar of 9% and 39% for predicting no change", "least_change_taken_as_resolved": "26%"}, "mean bond length": {"bar": "missed, with an error in a change of 2.7% among films, against a bar of 2% and 22% for predicting no change", "least_change_taken_as_resolved": "4%"}, "mean coordination number": {"bar": "missed, with an error in a change of 13% (15% among films), against a bar of 10% and 69% for predicting no change", "least_change_taken_as_resolved": "17%"}}}, "atoms_in_the_cell": {"Hf": 17, "Nb": 14, "O": 69}, "density_g_per_cm3": 7.21, "youngs_modulus_gpa": 138.708, "mean_coordination": 6.516, "mean_bond_length_angstrom": 2.081, "formation_energy_ev_per_atom": -3.308, "static_dielectric_constant": 23.015, "refractive_index": 2.179, "tauc_gap_ev": 4.302, "bulk_modulus_gpa": 117.954, "shear_modulus_gpa": 53.185, "electronic_dielectric_constant": 4.549, "hse06_gap_between_levels_at_gamma_ev": 4.119, "failures": [], "structure_from_the_learned_potential": {"cubic_cell_side_angstrom": 10.792, "positions_angstrom": {"Hf": [[10.779, 10.198, 5.097], [6.453, 10.78, 1.54], [8.823, 7.784, 5.565], [4.338, 7.657, 1.772], [2.101, 5.078, 0.408], [0.747, 2.284, 2.828], [3.538, 3.069, 8.896], [0.862, 7.998, 2.867], [4.368, 2.779, 1.759], [2.88, 10.628, 2.248], [6.58, 9.669, 4.438], [9.654, 4.609, 0.263], [5.378, 7.911, 7.346], [7.963, 10.456, 7.375], [1.04, 8.032, 10.623], [8.269, 7.433, 2.102], [0.396, 9.904, 8.289]], "Nb": [[3.238, 4.655, 4.004], [8.64, 7.299, 9.121], [1.889, 1.577, 5.73], [10.162, 5.207, 3.651], [2.267, 6.168, 7.635], [5.949, 4.763, 7.641], [7.501, 2.076, 10.197], [3.209, 7.727, 4.93], [5.057, 1.033, 7.041], [6.098, 5.44, 0.189], [0.294, 2.443, 8.803], [4.192, 9.793, 9.618], [9.526, 4.84, 7.172], [9.899, 10.179, 1.259]], "O": [[10.371, 1.094, 1.847], [3.557, 4.888, 7.899], [3.002, 8.701, 3.158], [5.44, 4.043, 9.422], [9.247, 5.554, 5.316], [0.282, 5.971, 0.083], [4.61, 3.497, 3.843], [8.199, 6.514, 0.04], [1.379, 8.383, 4.888], [8.1, 9.325, 1.457], [1.106, 5.87, 3.476], [4.64, 8.062, 9.221], [10.404, 9.676, 3.223], [5.042, 2.951, 7.206], [9.661, 2.662, 10.034], [10.307, 8.814, 6.647], [8.592, 6.742, 7.295], [4.052, 6.512, 3.533], [4.655, 0.82, 2.28], [7.081, 8.641, 6.453], [1.425, 10.671, 6.636], [3.184, 7.759, 7.009], [2.084, 9.262, 9.3], [6.495, 6.296, 8.809], [9.693, 0.45, 7.848], [7.915, 8.976, 8.854], [4.029, 1.073, 8.83], [5.758, 10.237, 10.427], [1.994, 3.172, 4.466], [7.672, 3.972, 10.669], [7.182, 0.352, 3.318], [2.423, 1.778, 1.786], [8.691, 9.99, 5.312], [6.543, 0.469, 6.025], [3.432, 3.393, 0.038], [0.552, 5.668, 7.083], [2.079, 2.545, 7.314], [2.148, 6.553, 9.452], [7.461, 7.894, 3.972], [5.098, 9.961, 7.728], [2.797, 5.847, 5.531], [8.992, 5.384, 2.135], [1.141, 0.922, 9.179], [6.301, 6.931, 1.515], [1.447, 3.8, 9.444], [3.657, 9.324, 0.701], [7.075, 1.273, 8.51], [10.089, 3.413, 3.767], [9.448, 5.188, 9.005], [4.277, 6.062, 0.301], [7.619, 4.175, 7.173], [5.763, 4.279, 1.523], [10.437, 7.867, 9.058], [2.953, 4.444, 2.179], [5.569, 9.191, 2.609], [4.773, 8.718, 5.309], [10.39, 9.954, 10.293], [1.838, 0.384, 3.894], [2.161, 7.076, 1.337], [0.48, 3.828, 1.38], [5.993, 1.936, 0.511], [1.231, 9.606, 1.379], [5.474, 6.084, 6.408], [8.233, 0.744, 0.444], [10.183, 3.112, 7.209], [0.08, 1.439, 5.11], [3.788, 0.954, 5.721], [9.805, 7.314, 3.709], [10.21, 7.995, 1.288]]}}, "structure_relaxed_by_dft": {"cubic_cell_side_angstrom": 10.78, "positions_angstrom": {"Hf": [[0.001, 10.2, 5.071], [6.443, 10.773, 1.534], [8.832, 7.773, 5.539], [4.323, 7.646, 1.765], [2.086, 5.061, 0.419], [0.725, 2.263, 2.88], [3.532, 3.054, 8.9], [0.867, 7.98, 2.864], [4.355, 2.782, 1.779], [2.86, 10.615, 2.228], [6.567, 9.662, 4.422], [9.63, 4.611, 0.254], [5.408, 7.896, 7.348], [8.0, 10.445, 7.333], [1.043, 8.005, 10.611], [8.264, 7.422, 2.09], [0.404, 9.896, 8.294]], "Nb": [[3.223, 4.664, 4.006], [8.636, 7.287, 9.097], [1.921, 1.569, 5.734], [10.159, 5.182, 3.605], [2.272, 6.161, 7.638], [5.931, 4.752, 7.625], [7.48, 2.069, 10.173], [3.208, 7.728, 4.936], [5.084, 1.026, 7.041], [6.093, 5.433, 0.192], [0.283, 2.409, 8.799], [4.177, 9.777, 9.596], [9.51, 4.83, 7.143], [9.88, 10.17, 1.256]], "O": [[10.34, 1.094, 1.863], [3.559, 4.869, 7.891], [2.985, 8.692, 3.153], [5.425, 4.053, 9.418], [9.262, 5.551, 5.299], [0.269, 5.967, 0.079], [4.589, 3.487, 3.858], [8.177, 6.517, 0.036], [1.367, 8.377, 4.894], [8.087, 9.315, 1.452], [1.128, 5.859, 3.478], [4.651, 8.043, 9.216], [10.382, 9.642, 3.212], [5.05, 2.942, 7.213], [9.644, 2.659, 10.034], [10.271, 8.837, 6.656], [8.588, 6.745, 7.265], [4.034, 6.517, 3.532], [4.638, 0.818, 2.262], [7.091, 8.64, 6.423], [1.424, 10.673, 6.63], [3.189, 7.751, 7.011], [2.092, 9.239, 9.275], [6.498, 6.295, 8.779], [9.713, 0.496, 7.865], [7.902, 8.969, 8.815], [4.051, 1.068, 8.83], [5.737, 10.212, 10.42], [1.984, 3.174, 4.483], [7.649, 3.969, 10.649], [7.175, 0.365, 3.304], [2.402, 1.789, 1.812], [8.696, 9.996, 5.284], [6.55, 0.451, 6.012], [3.425, 3.387, 0.049], [0.55, 5.679, 7.098], [2.085, 2.528, 7.327], [2.156, 6.531, 9.461], [7.466, 7.9, 3.954], [5.063, 9.933, 7.7], [2.789, 5.847, 5.541], [8.955, 5.372, 2.116], [1.175, 0.913, 9.2], [6.286, 6.931, 1.517], [1.431, 3.775, 9.452], [3.63, 9.299, 0.689], [7.054, 1.246, 8.477], [10.04, 3.404, 3.803], [9.409, 5.204, 8.99], [4.265, 6.053, 0.303], [7.613, 4.169, 7.161], [5.756, 4.277, 1.532], [10.433, 7.866, 9.044], [2.954, 4.444, 2.181], [5.547, 9.191, 2.604], [4.773, 8.706, 5.3], [10.386, 9.943, 10.276], [1.841, 0.362, 3.897], [2.155, 7.058, 1.34], [0.452, 3.858, 1.444], [5.98, 1.939, 0.506], [1.217, 9.594, 1.377], [5.461, 6.083, 6.392], [8.226, 0.731, 0.416], [10.209, 3.123, 7.186], [0.1, 1.444, 5.061], [3.809, 0.971, 5.705], [9.8, 7.281, 3.684], [10.198, 7.98, 1.278]]}}, "run_times": ["melt and quench on the learned potential PET-MAD-S 1.6, 6 runs (100 atoms): 3,947 to 4,728 s each on 4 vCPUs (Intel Xeon).", "r²SCAN+rVV10 relaxation in VASP, 6 runs (100 atoms): 287 to 508 s each on 16 vCPUs (AMD EPYC, Intel Xeon).", "r²SCAN response to a field in VASP, 4 runs (100 atoms): 1,247 to 2,788 s each on 16 vCPUs (AMD EPYC, Intel Xeon).", "r²SCAN+rVV10 force constants in VASP, 4 runs (100 atoms): 535 to 1,155 s each on 16 vCPUs (AMD EPYC, Intel Xeon).", "r²SCAN+rVV10 elastic constants in VASP, 6 runs (100 atoms): 1,023 to 1,636 s each on 16 vCPUs (AMD EPYC, Intel Xeon).", "HSE06 levels in VASP, 4 runs (100 atoms): 189 to 451 s each on 16 vCPUs (AMD EPYC, Intel Xeon).", "r²SCAN optical spectrum in VASP, 4 runs (100 atoms): 554 to 690 s each on 16 vCPUs (Intel Xeon).", "r²SCAN response to a field in VASP (again, by damped steps, as the Born charges had missed their sum rule) (100 atoms): 7,608 s on 16 vCPUs (AMD EPYC)."]}